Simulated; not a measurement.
{"material": "amorphous Ga₀.₉Dy₀.₁O₁.₅ on SiGe₃", "family": "amorphous insulators on silicon, germanium and other cubic channels", "design": {"channel": "SiGe3", "host": "Ga", "guest": "Dy", "share": 0.1, "nitrogen": 0}, "what": "one periodic stack of amorphous Ga₀.₉Dy₀.₁O₁.₅ and SiGe₃(001), with two interfaces", "formula": "Dy6Ga52Ge64O103Si24", "method": "A stack is periodic, with two abrupt interfaces on SiGe₃(001), and has no native oxide, interlayer, hydrogen or fixed charge. The insulator has just enough extra anions to take the electrons of the faces' cut bonds. The channel is an unstrained, ordered cell of eight atoms, and not a random alloy. The insulator was melted and quenched between the faces by the learned potential PET-MAD, with every mass set to 25 u, under restraints that keep the channel whole, its back bonds free of anions, the anions apart and the film unpolarised. Then r²SCAN relaxed it for up to about eight steps at one k-point, with the channel's inner planes held, and lined up the two sides by the potentials at their atoms. The insulator's edges are medians over 6 cells of the glass alone, which PET-MAD quenched and r²SCAN relaxed. They are from PBE0 with 1/ε∞ of exact exchange, in one snapshot of PET-MAD's zero-point and 300 K vibrations. The channel's edges are HSE06's at r²SCAN's lattice, with the valence edge raised as spin–orbit coupling raises r²SCAN's. The code is our DFT code, but for the channel's lattice and spin–orbit shift and the glass's ε∞, which are VASP's.", "check_against_measurements": {"summary": "This method failed its check, against internal photoemission from one group on 12 channels and photoemission from seven groups on silicon. Between channels, a change in the insulator's conduction edge over the channel's valence edge was 0.68 eV off (root mean square), where 0.5 was allowed and predicting no change gives 0.70. A change of insulator was 0.69 eV off for electrons, against 0.64, and 0.87 for holes, against 0.92. Without silica, both were about twice as far off as predicting no change. Against internal photoemission, the conduction edges of insulators other than silica lay 0.5 eV too low on silicon, on average, and 0.5 eV too high on germanium. Barriers for holes were 0.7 eV too high on average, and Al₂O₃'s and HfO₂'s on silicon 0.9 to 2.3 eV too high. Nine of the alloy channels weren't compared, SiGe among them. The channel's gap, which the barrier for electrons subtracts, is unchecked, as are the density, the permittivity and the bonds.", "properties": {}}, "known_limit": "Where our DFT code holds a lanthanide's 4f shell in the core, it uses pslibrary's PAW files with an added f projector. That projector was set by agreement with VASP, so a repeat in VASP isn't wholly independent.", "caveats": ["The potential feels no long-range field, and it sets where the ions near the interface end up, and so the interface's dipole. Melting eight pairs again in r²SCAN moved their mean barriers by up to 0.7 eV, and the standard errors leave that out.", "A stack has a gap if r²SCAN gives it over 0.3 eV at its one k-point. The others are averaged in, and the mean is unsound if they are the majority.", "The learned potential treated Dy as Y. DFT has Dy with its 4f shell in the core, so the edges leave out any 4f levels.", "By our own rule, a cell is partly crystallised if its cations' strongest Bragg peak is over half a perfect crystal's. Glassy ones have 0.15 to 0.4 of it, and some lie between.", "The hybrid's gaps of these glasses can miss those of real films by about 2 eV either way. Silica's is 9.9 eV against a measured 8.9 (Afanas'ev and Stesmans, 2000)."], "this_stack": {"electron_barrier_ev": 0.797, "hole_barrier_ev": 3.273, "r2scan_gap_at_one_k_point_ev": 1.084}, "mean_of_all_stacks": {"electron_barrier_ev": 0.419, "hole_barrier_ev": 3.65, "percent_with_a_gap": 100.0}, "partly_crystallised": false, "strongest_bragg_peak_of_the_cations": 0.169, "mean_atom_of_the_channel_faces": {"bonds_to_insulator_anions": 2.0, "bonds_to_insulator_cations": 0.0, "bonds_along_the_face": 0.0, "share_with_under_four_bonds": 0.0}, "largest_force_left_ev_angstrom": 0.101, "quench_ps": 14.7, "structure_from_learned_potential": {"lattice_angstrom": [[11.229, 0.0, 0.0], [0.0, 11.229, 0.0], [0.0, 0.0, 32.742]], "sites_fractional": [["Ge", 0.9936, 0.9808, 0.4245], ["Ge", 0.2658, 0.2748, 0.4299], ["Ge", 0.9751, 0.4743, 0.4371], ["Ge", 0.2759, 0.7742, 0.4307], ["Ge", 0.4837, 0.9804, 0.4214], ["Ge", 0.7704, 0.2411, 0.4338], ["Ge", 0.4874, 0.4687, 0.4249], ["Ge", 0.7756, 0.7801, 0.4277], ["Ge", 0.3628, 0.1232, 0.385], ["Ge", 0.3722, 0.6197, 0.3874], ["Ge", 0.8766, 0.1179, 0.3842], ["Ge", 0.8728, 0.6184, 0.3897], ["Si", 0.1232, 0.3838, 0.3888], ["Si", 0.1328, 0.8698, 0.3845], ["Si", 0.6317, 0.3587, 0.387], ["Si", 0.6302, 0.8746, 0.3826], ["Si", 0.2446, 0.9981, 0.3424], ["Si", 0.2455, 0.501, 0.3444], ["Si", 0.7483, 0.0006, 0.3421], ["Si", 0.7477, 0.495, 0.3458], ["Ge", 0.0038, 0.2537, 0.345], ["Ge", 0.0016, 0.7442, 0.345], ["Ge", 0.4996, 0.2453, 0.344], ["Ge", 0.501, 0.7456, 0.344], ["Ge", 0.1264, 0.1236, 0.3001], ["Ge", 0.3736, 0.3764, 0.3001], ["Ge", 0.1264, 0.6236, 0.3001], ["Ge", 0.3736, 0.8764, 0.3001], ["Ge", 0.6264, 0.1236, 0.3001], ["Ge", 0.8736, 0.3764, 0.3001], ["Ge", 0.6264, 0.6236, 0.3001], ["Ge", 0.8736, 0.8764, 0.3001], ["Ge", 0.0014, 0.9986, 0.2563], ["Ge", 0.2486, 0.2514, 0.2563], ["Ge", 0.0014, 0.4986, 0.2563], ["Ge", 0.2486, 0.7514, 0.2563], ["Ge", 0.5014, 0.9986, 0.2563], ["Ge", 0.7486, 0.2514, 0.2563], ["Ge", 0.5014, 0.4986, 0.2563], ["Ge", 0.7486, 0.7514, 0.2563], ["Ge", 0.3736, 0.1236, 0.2134], ["Ge", 0.3736, 0.6236, 0.2134], ["Ge", 0.8736, 0.1236, 0.2134], ["Ge", 0.8736, 0.6236, 0.2134], ["Si", 0.1264, 0.3764, 0.2134], ["Si", 0.1264, 0.8764, 0.2134], ["Si", 0.6264, 0.3764, 0.2134], ["Si", 0.6264, 0.8764, 0.2134], ["Si", 0.2486, 0.9986, 0.1715], ["Si", 0.2486, 0.4986, 0.1715], ["Si", 0.7486, 0.9986, 0.1715], ["Si", 0.7486, 0.4986, 0.1715], ["Ge", 0.0014, 0.2514, 0.1715], ["Ge", 0.0014, 0.7514, 0.1715], ["Ge", 0.5014, 0.2514, 0.1715], ["Ge", 0.5014, 0.7514, 0.1715], ["Ge", 0.1264, 0.1236, 0.1286], ["Ge", 0.3736, 0.3764, 0.1286], ["Ge", 0.1264, 0.6236, 0.1286], ["Ge", 0.3736, 0.8764, 0.1286], ["Ge", 0.6264, 0.1236, 0.1286], ["Ge", 0.8736, 0.3764, 0.1286], ["Ge", 0.6264, 0.6236, 0.1286], ["Ge", 0.8736, 0.8764, 0.1286], ["Ge", 0.9967, 0.0078, 0.0861], ["Ge", 0.2531, 0.2469, 0.0853], ["Ge", 0.0044, 0.4998, 0.0829], ["Ge", 0.2472, 0.7571, 0.0819], ["Ge", 0.5054, 0.9978, 0.0814], ["Ge", 0.7498, 0.251, 0.0827], ["Ge", 0.4942, 0.507, 0.0857], ["Ge", 0.7561, 0.7494, 0.084], ["Ge", 0.3713, 0.1236, 0.0389], ["Ge", 0.3776, 0.6322, 0.0384], ["Ge", 0.8797, 0.1262, 0.0381], ["Ge", 0.8793, 0.6247, 0.0383], ["Si", 0.1421, 0.38, 0.0433], ["Si", 0.1254, 0.8997, 0.0429], ["Si", 0.6262, 0.3905, 0.0459], ["Si", 0.6493, 0.8836, 0.0398], ["Si", 0.2218, 0.0329, 0.9954], ["Si", 0.2718, 0.4855, 0.9981], ["Si", 0.7857, 0.9853, 0.9918], ["Si", 0.7316, 0.5141, 0.9998], ["Ge", 0.027, 0.2508, 0.9988], ["Ge", 0.9941, 0.7838, 0.0009], ["Ge", 0.4856, 0.2821, 0.0047], ["Ge", 0.5425, 0.7354, 0.0009], ["O", 0.3617, 0.9797, 0.7414], ["O", 0.9577, 0.9563, 0.6945], ["O", 0.1988, 0.0122, 0.6288], ["Ga", 0.7089, 0.7743, 0.5251], ["O", 0.8734, 0.3549, 0.4524], ["O", 0.9875, 0.7964, 0.7609], ["O", 0.0052, 0.2662, 0.523], ["Ga", 0.1111, 0.7435, 0.7283], ["O", 0.1677, 0.4062, 0.651], ["Ga", 0.1687, 0.0514, 0.8202], ["O", 0.4279, 0.7396, 0.679], ["O", 0.2226, 0.4289, 0.5515], ["O", 0.9408, 0.5532, 0.8064], ["Ga", 0.5892, 0.0813, 0.6278], ["Ga", 0.3076, 0.1337, 0.7377], ["Ga", 0.1202, 0.7784, 0.8459], ["O", 0.5575, 0.8572, 0.7479], ["O", 0.3552, 0.8348, 0.887], ["Ga", 0.8934, 0.7067, 0.7975], ["O", 0.5474, 0.745, 0.604], ["O", 0.8271, 0.3755, 0.8877], ["Ga", 0.3613, 0.4089, 0.8368], ["O", 0.3817, 0.5079, 0.8839], ["Ga", 0.6679, 0.0166, 0.8627], ["Ga", 0.4898, 0.6039, 0.5758], ["Ga", 0.2544, 0.7619, 0.5292], ["O", 0.0001, 0.3144, 0.9493], ["Ga", 0.9739, 0.0109, 0.8629], ["Ga", 0.1429, 0.481, 0.7091], ["O", 0.9593, 0.879, 0.6217], ["O", 0.3384, 0.2783, 0.6012], ["O", 0.0591, 0.476, 0.888], ["O", 0.4901, 0.7995, 0.9565], ["O", 0.8267, 0.9665, 0.8777], ["Ga", 0.6371, 0.0009, 0.7592], ["O", 0.3776, 0.5491, 0.6171], ["O", 0.4059, 0.7076, 0.5427], ["Ga", 0.8374, 0.1902, 0.627], ["Ga", 0.5839, 0.7406, 0.6582], ["Ga", 0.107, 0.2575, 0.6672], ["O", 0.1921, 0.5127, 0.959], ["O", 0.7715, 0.635, 0.7387], ["Ga", 0.8544, 0.4218, 0.7932], ["Ga", 0.6284, 0.302, 0.5658], ["O", 0.9881, 0.332, 0.8065], ["O", 0.7823, 0.9311, 0.7482], ["Ga", 0.4915, 0.8907, 0.9118], ["O", 0.5556, 0.0704, 0.4569], ["Ga", 0.4718, 0.8639, 0.569], ["Ga", 0.3756, 0.2222, 0.6513], ["O", 0.4835, 0.9925, 0.6027], ["Ga", 0.1067, 0.1354, 0.5081], ["O", 0.6956, 0.1783, 0.8594], ["Ga", 0.289, 0.5919, 0.7748], ["O", 0.3245, 0.5152, 0.7151], ["Ga", 0.9752, 0.6377, 0.5352], ["O", 0.089, 0.1297, 0.8654], ["O", 0.0732, 0.8981, 0.8903], ["O", 0.5948, 0.5762, 0.6758], ["Ga", 0.7029, 0.4685, 0.8691], ["O", 0.2732, 0.9637, 0.9562], ["O", 0.6457, 0.6343, 0.5457], ["Ga", 0.3394, 0.8421, 0.7105], ["Ga", 0.4241, 0.5579, 0.6716], ["O", 0.1743, 0.1418, 0.7714], ["Ga", 0.0843, 0.9416, 0.6575], ["O", 0.0609, 0.0006, 0.5475], ["Ga", 0.7048, 0.7817, 0.7423], ["O", 0.1012, 0.7558, 0.962], ["Ga", 0.9406, 0.9707, 0.7542], ["Dy", 0.1387, 0.2919, 0.897], ["Ga", 0.8058, 0.2318, 0.7246], ["O", 0.4156, 0.2406, 0.7574], ["O", 0.7027, 0.417, 0.815], ["O", 0.3113, 0.9035, 0.5514], ["O", 0.7875, 0.4212, 0.9676], ["O", 0.6169, 0.9142, 0.532], ["O", 0.8864, 0.8817, 0.4465], ["O", 0.4092, 0.4817, 0.7884], ["O", 0.7201, 0.7233, 0.4727], ["O", 0.633, 0.8522, 0.8812], ["O", 0.5782, 0.0191, 0.812], ["Ga", 0.069, 0.4164, 0.5335], ["O", 0.8714, 0.7701, 0.542], ["Ga", 0.9901, 0.8667, 0.5662], ["O", 0.93, 0.1459, 0.7436], ["O", 0.9981, 0.0085, 0.8064], ["O", 0.0231, 0.5249, 0.4871], ["O", 0.207, 0.3639, 0.8379], ["O", 0.9935, 0.1798, 0.6394], ["O", 0.5188, 0.0487, 0.8978], ["Ga", 0.6259, 0.726, 0.8421], ["O", 0.4415, 0.3669, 0.6743], ["O", 0.9587, 0.7496, 0.8478], ["O", 0.7613, 0.1662, 0.4852], ["Ga", 0.6246, 0.5058, 0.5128], ["O", 0.5935, 0.3839, 0.7298], ["O", 0.071, 0.3305, 0.7166], ["O", 0.8725, 0.874, 0.9733], ["O", 0.5936, 0.2514, 0.6172], ["O", 0.179, 0.8602, 0.6946], ["O", 0.4615, 0.2828, 0.8455], ["O", 0.0694, 0.0625, 0.4608], ["O", 0.1536, 0.5001, 0.7677], ["Ga", 0.4047, 0.1508, 0.875], ["O", 0.5356, 0.2527, 0.9556], ["Ga", 0.619, 0.0706, 0.5073], ["O", 0.5953, 0.4037, 0.9041], ["O", 0.3281, 0.2587, 0.9102], ["Ga", 0.2019, 0.8538, 0.9232], ["Ga", 0.3448, 0.6662, 0.8685], ["Ga", 0.0897, 0.4756, 0.8224], ["Dy", 0.3989, 0.897, 0.8045], ["Ga", 0.8329, 0.915, 0.6596], ["O", 0.9656, 0.503, 0.5639], ["O", 0.715, 0.815, 0.6784], ["Ga", 0.2658, 0.4275, 0.607], ["O", 0.2375, 0.1433, 0.5427], ["O", 0.9284, 0.6145, 0.9345], ["O", 0.2123, 0.73, 0.4765], ["O", 0.4682, 0.714, 0.8295], ["O", 0.6443, 0.6194, 0.9822], ["Ga", 0.4241, 0.3911, 0.7371], ["O", 0.5063, 0.1383, 0.6747], ["O", 0.3306, 0.0653, 0.8356], ["Ga", 0.9133, 0.4495, 0.9266], ["O", 0.0997, 0.7405, 0.5518], ["O", 0.5119, 0.4409, 0.5523], ["O", 0.1919, 0.7018, 0.896], ["O", 0.7883, 0.2168, 0.5737], ["Dy", 0.6004, 0.246, 0.8028], ["O", 0.3859, 0.4037, 0.98], ["O", 0.2509, 0.1831, 0.6859], ["O", 0.5422, 0.1929, 0.5337], ["O", 0.389, 0.8764, 0.4467], ["O", 0.7376, 0.071, 0.9571], ["Dy", 0.8424, 0.7747, 0.9013], ["O", 0.2768, 0.7417, 0.7522], ["O", 0.5629, 0.5376, 0.4642], ["Ga", 0.5921, 0.2893, 0.6766], ["O", 0.1337, 0.1402, 0.9797], ["Dy", 0.7085, 0.2442, 0.9228], ["O", 0.3889, 0.3646, 0.4503], ["Ga", 0.4429, 0.3792, 0.9214], ["Ga", 0.0948, 0.6057, 0.9268], ["Ga", 0.6984, 0.5064, 0.7198], ["O", 0.672, 0.1568, 0.7465], ["Ga", 0.0489, 0.2443, 0.7646], ["O", 0.7367, 0.7614, 0.8026], ["Dy", 0.3588, 0.2871, 0.5304], ["O", 0.7515, 0.044, 0.6363], ["O", 0.2222, 0.6356, 0.827], ["Ga", 0.213, 0.016, 0.5751], ["O", 0.7265, 0.3854, 0.5267], ["O", 0.2032, 0.8859, 0.8154], ["Ga", 0.8427, 0.2683, 0.5228], ["O", 0.2121, 0.2544, 0.4794], ["O", 0.8216, 0.3928, 0.7388], ["O", 0.7599, 0.2695, 0.6719], ["O", 0.0822, 0.6216, 0.6949], ["O", 0.7185, 0.6297, 0.875]]}, "structure_after_r2scan": {"lattice_angstrom": [[11.229, 0.0, 0.0], [0.0, 11.229, 0.0], [0.0, 0.0, 32.742]], "sites_fractional": [["Ge", 0.9928, 0.9766, 0.4236], ["Ge", 0.2632, 0.2741, 0.4293], ["Ge", 0.9733, 0.4721, 0.4346], ["Ge", 0.2755, 0.7708, 0.429], ["Ge", 0.4814, 0.977, 0.421], ["Ge", 0.7697, 0.241, 0.4328], ["Ge", 0.4857, 0.465, 0.4254], ["Ge", 0.7742, 0.7793, 0.4268], ["Ge", 0.361, 0.1208, 0.3853], ["Ge", 0.3735, 0.6165, 0.3874], ["Ge", 0.8759, 0.1152, 0.3842], ["Ge", 0.8701, 0.6179, 0.3891], ["Si", 0.1233, 0.3821, 0.3879], ["Si", 0.1326, 0.868, 0.3841], ["Si", 0.6294, 0.3579, 0.3873], ["Si", 0.6296, 0.8745, 0.3827], ["Si", 0.2436, 0.997, 0.3419], ["Si", 0.2456, 0.5008, 0.3437], ["Si", 0.747, 0.9997, 0.3416], ["Si", 0.7462, 0.4934, 0.3451], ["Ge", 0.0023, 0.252, 0.3443], ["Ge", 0.0009, 0.7433, 0.3443], ["Ge", 0.4983, 0.2439, 0.3438], ["Ge", 0.5009, 0.7452, 0.3436], ["Ge", 0.1264, 0.1236, 0.3001], ["Ge", 0.3736, 0.3764, 0.3001], ["Ge", 0.1264, 0.6236, 0.3001], ["Ge", 0.3736, 0.8764, 0.3001], ["Ge", 0.6264, 0.1236, 0.3001], ["Ge", 0.8736, 0.3764, 0.3001], ["Ge", 0.6264, 0.6236, 0.3001], ["Ge", 0.8736, 0.8764, 0.3001], ["Ge", 0.0014, 0.9986, 0.2563], ["Ge", 0.2486, 0.2514, 0.2563], ["Ge", 0.0014, 0.4986, 0.2563], ["Ge", 0.2486, 0.7514, 0.2563], ["Ge", 0.5014, 0.9986, 0.2563], ["Ge", 0.7486, 0.2514, 0.2563], ["Ge", 0.5014, 0.4986, 0.2563], ["Ge", 0.7486, 0.7514, 0.2563], ["Ge", 0.3736, 0.1236, 0.2134], ["Ge", 0.3736, 0.6236, 0.2134], ["Ge", 0.8736, 0.1236, 0.2134], ["Ge", 0.8736, 0.6236, 0.2134], ["Si", 0.1264, 0.3764, 0.2134], ["Si", 0.1264, 0.8764, 0.2134], ["Si", 0.6264, 0.3764, 0.2134], ["Si", 0.6264, 0.8764, 0.2134], ["Si", 0.2486, 0.9986, 0.1715], ["Si", 0.2486, 0.4986, 0.1715], ["Si", 0.7486, 0.9986, 0.1715], ["Si", 0.7486, 0.4986, 0.1715], ["Ge", 0.0014, 0.2514, 0.1715], ["Ge", 0.0014, 0.7514, 0.1715], ["Ge", 0.5014, 0.2514, 0.1715], ["Ge", 0.5014, 0.7514, 0.1715], ["Ge", 0.1264, 0.1236, 0.1286], ["Ge", 0.3736, 0.3764, 0.1286], ["Ge", 0.1264, 0.6236, 0.1286], ["Ge", 0.3736, 0.8764, 0.1286], ["Ge", 0.6264, 0.1236, 0.1286], ["Ge", 0.8736, 0.3764, 0.1286], ["Ge", 0.6264, 0.6236, 0.1286], ["Ge", 0.8736, 0.8764, 0.1286], ["Ge", 0.9953, 0.0087, 0.0864], ["Ge", 0.251, 0.2466, 0.0855], ["Ge", 0.0021, 0.5008, 0.0835], ["Ge", 0.2454, 0.757, 0.0829], ["Ge", 0.5031, 0.9985, 0.082], ["Ge", 0.7474, 0.2512, 0.0835], ["Ge", 0.4924, 0.5068, 0.0861], ["Ge", 0.7539, 0.7501, 0.0841], ["Ge", 0.367, 0.1208, 0.0383], ["Ge", 0.372, 0.6304, 0.0391], ["Ge", 0.8736, 0.125, 0.0387], ["Ge", 0.8749, 0.6227, 0.038], ["Si", 0.1357, 0.3773, 0.0437], ["Si", 0.1215, 0.8964, 0.0436], ["Si", 0.6215, 0.3874, 0.0459], ["Si", 0.6423, 0.882, 0.04], ["Si", 0.2153, 0.0278, 0.9957], ["Si", 0.2649, 0.484, 0.9996], ["Si", 0.7774, 0.9843, 0.9931], ["Si", 0.724, 0.5131, 0.0004], ["Ge", 0.021, 0.2458, 0.0001], ["Ge", 0.9862, 0.7849, 0.0018], ["Ge", 0.4792, 0.2807, 0.0047], ["Ge", 0.5349, 0.7338, 0.0021], ["O", 0.3423, 0.9721, 0.7406], ["O", 0.9451, 0.9466, 0.6933], ["O", 0.1876, 0.0099, 0.6268], ["Ga", 0.7029, 0.7707, 0.5234], ["O", 0.8724, 0.3539, 0.4517], ["O", 0.9721, 0.7891, 0.7595], ["O", 0.9995, 0.2616, 0.5232], ["Ga", 0.0945, 0.7382, 0.7258], ["O", 0.1563, 0.3995, 0.649], ["Ga", 0.1507, 0.0454, 0.8195], ["O", 0.4172, 0.7316, 0.6794], ["O", 0.2166, 0.4239, 0.5495], ["O", 0.9264, 0.5469, 0.8056], ["Ga", 0.577, 0.0763, 0.6264], ["Ga", 0.2921, 0.127, 0.7365], ["Ga", 0.1008, 0.7718, 0.8455], ["O", 0.5424, 0.854, 0.7478], ["O", 0.3369, 0.8251, 0.8885], ["Ga", 0.8763, 0.7006, 0.7962], ["O", 0.5332, 0.7389, 0.6035], ["O", 0.8133, 0.3724, 0.8877], ["Ga", 0.3441, 0.4045, 0.8365], ["O", 0.3665, 0.5031, 0.8831], ["Ga", 0.6492, 0.0117, 0.8639], ["Ga", 0.481, 0.5989, 0.5741], ["Ga", 0.249, 0.7575, 0.5267], ["O", 0.985, 0.3042, 0.9506], ["Ga", 0.9563, 0.005, 0.862], ["Ga", 0.1304, 0.4746, 0.7059], ["O", 0.9477, 0.8756, 0.6194], ["O", 0.3273, 0.2719, 0.5996], ["O", 0.044, 0.4682, 0.8934], ["O", 0.4809, 0.7963, 0.9575], ["O", 0.8089, 0.9616, 0.8771], ["Ga", 0.623, 0.9966, 0.7598], ["O", 0.3666, 0.5431, 0.6154], ["O", 0.3994, 0.7014, 0.5405], ["Ga", 0.8247, 0.1821, 0.6266], ["Ga", 0.5714, 0.7335, 0.6572], ["Ga", 0.0945, 0.2508, 0.6653], ["O", 0.1857, 0.5195, 0.9613], ["O", 0.7543, 0.6293, 0.7382], ["Ga", 0.8384, 0.4157, 0.7925], ["Ga", 0.6213, 0.2984, 0.565], ["O", 0.9734, 0.3257, 0.8039], ["O", 0.7668, 0.9257, 0.7478], ["Ga", 0.473, 0.8843, 0.9124], ["O", 0.5479, 0.0689, 0.4573], ["Ga", 0.4642, 0.8585, 0.5672], ["Ga", 0.3613, 0.2151, 0.6497], ["O", 0.4725, 0.986, 0.6016], ["Ga", 0.1026, 0.1344, 0.5063], ["O", 0.677, 0.1737, 0.8612], ["Ga", 0.2755, 0.5871, 0.7729], ["O", 0.3124, 0.5105, 0.7136], ["Ga", 0.9716, 0.6345, 0.5328], ["O", 0.0711, 0.1245, 0.8644], ["O", 0.0532, 0.8923, 0.8904], ["O", 0.583, 0.5686, 0.6744], ["Ga", 0.6886, 0.4644, 0.8692], ["O", 0.2602, 0.9585, 0.9554], ["O", 0.6401, 0.6325, 0.5455], ["Ga", 0.3241, 0.835, 0.7089], ["Ga", 0.4124, 0.5497, 0.6698], ["O", 0.1588, 0.1357, 0.7704], ["Ga", 0.0715, 0.9388, 0.655], ["O", 0.0536, 0.9989, 0.5466], ["Ga", 0.6886, 0.7771, 0.7415], ["O", 0.0906, 0.7534, 0.9621], ["Ga", 0.9254, 0.9637, 0.7528], ["Dy", 0.1212, 0.2853, 0.8971], ["Ga", 0.7894, 0.226, 0.7242], ["O", 0.3991, 0.2343, 0.7563], ["O", 0.6883, 0.4097, 0.815], ["O", 0.3041, 0.8966, 0.5507], ["O", 0.7751, 0.4199, 0.9671], ["O", 0.6116, 0.9107, 0.5319], ["O", 0.8857, 0.8789, 0.4465], ["O", 0.3929, 0.4746, 0.7875], ["O", 0.7155, 0.7206, 0.4714], ["O", 0.6139, 0.8469, 0.8808], ["O", 0.562, 0.0167, 0.8121], ["Ga", 0.0642, 0.4133, 0.5298], ["O", 0.866, 0.7657, 0.5399], ["Ga", 0.9834, 0.8631, 0.5637], ["O", 0.9146, 0.1385, 0.7419], ["O", 0.9813, 0.0009, 0.8053], ["O", 0.0213, 0.5234, 0.4849], ["O", 0.188, 0.3632, 0.8385], ["O", 0.98, 0.1688, 0.6398], ["O", 0.4982, 0.0417, 0.8976], ["Ga", 0.608, 0.7222, 0.8415], ["O", 0.4269, 0.3602, 0.6729], ["O", 0.9392, 0.7452, 0.8464], ["O", 0.7566, 0.1659, 0.4843], ["Ga", 0.6219, 0.5029, 0.5128], ["O", 0.5783, 0.379, 0.7284], ["O", 0.058, 0.3242, 0.7145], ["O", 0.8648, 0.8736, 0.975], ["O", 0.5845, 0.2464, 0.6163], ["O", 0.1652, 0.8516, 0.6912], ["O", 0.4411, 0.2762, 0.8448], ["O", 0.0702, 0.0578, 0.4598], ["O", 0.1415, 0.493, 0.7645], ["Ga", 0.3859, 0.1451, 0.8751], ["O", 0.5225, 0.2474, 0.955], ["Ga", 0.6137, 0.0678, 0.5067], ["O", 0.5804, 0.3997, 0.9038], ["O", 0.3109, 0.2553, 0.9101], ["Ga", 0.1849, 0.8485, 0.9226], ["Ga", 0.3249, 0.66, 0.8677], ["Ga", 0.0768, 0.4691, 0.8172], ["Dy", 0.3815, 0.8927, 0.8036], ["Ga", 0.8211, 0.9069, 0.6578], ["O", 0.963, 0.4997, 0.5615], ["O", 0.7022, 0.8087, 0.6775], ["Ga", 0.2557, 0.4214, 0.6048], ["O", 0.237, 0.1356, 0.5393], ["O", 0.9125, 0.6142, 0.9348], ["O", 0.2069, 0.7271, 0.4744], ["O", 0.4497, 0.7109, 0.8288], ["O", 0.6369, 0.6187, 0.9831], ["Ga", 0.41, 0.3845, 0.7361], ["O", 0.4931, 0.1329, 0.6731], ["O", 0.3125, 0.0589, 0.8354], ["Ga", 0.9014, 0.446, 0.9269], ["O", 0.0942, 0.7379, 0.5498], ["O", 0.5067, 0.437, 0.552], ["O", 0.17, 0.695, 0.894], ["O", 0.7806, 0.2102, 0.5733], ["Dy", 0.5859, 0.2397, 0.8044], ["O", 0.3775, 0.402, 0.9805], ["O", 0.2373, 0.1764, 0.6847], ["O", 0.536, 0.189, 0.5334], ["O", 0.3886, 0.8713, 0.4463], ["O", 0.7269, 0.0673, 0.9577], ["Dy", 0.8266, 0.769, 0.9006], ["O", 0.2596, 0.7366, 0.7508], ["O", 0.5561, 0.5365, 0.4653], ["Ga", 0.5782, 0.2838, 0.675], ["O", 0.1265, 0.1353, 0.9809], ["Dy", 0.6976, 0.2418, 0.924], ["O", 0.3881, 0.3589, 0.4509], ["Ga", 0.4283, 0.3742, 0.9213], ["Ga", 0.0805, 0.6021, 0.9287], ["Ga", 0.6846, 0.5, 0.7182], ["O", 0.6578, 0.1528, 0.7476], ["Ga", 0.0333, 0.2371, 0.7619], ["O", 0.7191, 0.7544, 0.8016], ["Dy", 0.3535, 0.2843, 0.5278], ["O", 0.7384, 0.0369, 0.6358], ["O", 0.2055, 0.6269, 0.825], ["Ga", 0.2067, 0.0117, 0.573], ["O", 0.7228, 0.3829, 0.5275], ["O", 0.1869, 0.8793, 0.816], ["Ga", 0.8371, 0.2645, 0.5227], ["O", 0.2031, 0.2592, 0.4786], ["O", 0.8061, 0.3875, 0.738], ["O", 0.7465, 0.2621, 0.6714], ["O", 0.0652, 0.6143, 0.6933], ["O", 0.7025, 0.626, 0.874]]}, "definitions": "The barrier for holes is the channel's valence edge less the insulator's, and that for electrons is the insulator's conduction edge less the channel's. By our own rule, the glass's valence edge passes over one filled level for every 20 anions, which in oxides usually puts it 0.2 to 0.7 eV under the highest, and with nitrogen can put it further. Its conduction edge passes over up to as many empty levels that are spread over fewer than ten atoms.", "run_times": ["r²SCAN and HSE06 on the channel's crystal in our DFT code (8 atoms): 227 s on 16 vCPUs (AMD EPYC).", "melt, quench and vibrations of the glass with PET-MAD, 6 runs (120 atoms): 1,575 to 2,671 s each on 4 vCPUs (AMD EPYC, Intel Xeon).", "r²SCAN relaxation of the glass in our DFT code, 6 runs (120 atoms): 193 to 624 s each on 16 vCPUs (AMD EPYC, Intel Xeon).", "levels of the glass in our DFT code, once with HSE06 and twice with dielectric-dependent PBE0, 6 runs (120 atoms): 369 to 720 s each on 16 vCPUs (AMD EPYC).", "melt and quench of the insulator on the channel with PET-MAD, 10 runs (249 atoms): 960 to 1,653 s each on 16 vCPUs (AMD EPYC, Intel Xeon).", "r²SCAN relaxation of the stack in our DFT code, 10 runs (249 atoms): 240 to 558 s each on 16 vCPUs (AMD EPYC, Intel Xeon)."]}